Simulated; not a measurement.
{"property": "hyperfine couplings of a paramagnetic defect, as ESR and ENDOR would see them", "host": "α-Al₂O₃", "formula": "Al2O3", "defect": "Ru on a site of Al", "symbol": "Ru_Al", "charge": 2, "spin_S": "3/2", "method": "Every coupling is calculated by DFT, and not measured, in the plane-wave PAW program VASP 6.6.1 (a patched build), with the tensors as in Szász, Hornos, Marsman and Gali (Phys. Rev. B 88, 075202). Each is under its method's name: the screened hybrid HSE06; DD-PBE0, an unscreened hybrid with a share of 1/ε∞ = 0.322 of exact exchange (with ε∞ from r²SCAN in our DFT code); the meta-GGA r²SCAN; or the GGA PBEsol. With less exact exchange a trapped carrier tends to spread further. The cell has 190 sites, on r²SCAN's lattice from our DFT code, with the Γ point alone, a cutoff of 400 eV and the PAW files Al_GW, O and Ru_sv_GW. The starting structure and the spin came from an earlier search over sites, shapes and spins, in r²SCAN and HSE06 in our DFT code. HSE06 relaxed it at that spin, aiming at forces under 0.05 eV/Å. Each method was then made self-consistent at that one structure and spin, from HSE06's orbitals. The contact term includes VASP's perturbative term for the core's polarisation at O and Ru, which VASP finds with a GGA's potential in every method. It leaves out the frozen core's polarisation at Al. No zero-field splitting is given, since this method can't give one for spins on heavier atoms or on separate anions. The calculation is scalar-relativistic, with no spin–orbit coupling, and so has no g shift and no orbital term. It has no vibrations either. Nuclear spins, moments and abundances are from EasySpin's table, after Stone (IAEA INDC(NDS)-0658 and 0650).", "lab_check": "For transition-metal guests' own nuclei, the method missed its check against 28 measured couplings: HSE06's median error in a coupling's size was 39%, with 8 within 30%. DD-PBE0's was 39%, r²SCAN's 51% and PBEsol's 48%. Even the 16 d³ and d⁵ ions of V to Fe, which have little orbital moment, were all too small in size in HSE06, by 30 to 57%. The 5 d⁷ and d⁸ ions of Co, Ni and Cu, whose orbital term is left out, were all too large, by 15 to 216%. For nuclei other than transition-metal guests' own, the method passed its check against 73 measured couplings of 45 centres: HSE06's median error in a coupling's size was 7%, with 65 within 30%. DD-PBE0's was 7%, r²SCAN's 10% and PBEsol's 19%. HSE06's median error in 16 measured quadrupole couplings' sizes was 8%, and 58 of 71 centres had the point group of their source's model. Signs weren't checked, and many of the measured values were read from abstracts or from others' tables. Another 8 measured centres have no finished calculation.", "known_error": "In tests in HSE06 on a few centres, the largest coupling of the atom with the most spin changed by up to 7% in a cell twice as large (5 centres, in SiC, AlN, Si₃N₄ and HfO₂), by up to 3% with a higher cutoff and finer grids (9 centres), and by under 1% when relaxed further (10). In the first two of those tests, weaker couplings changed by up to 11% and 6%. All of those were at the Γ point. For five more centres in smaller cells of InGaZnO₄, In₂O₃ and ZnO, three of them at a mean-value point, the higher cutoff and finer grids changed none by over 4%. In narrower gaps the spin reaches further, and the errors are larger: for Se⁺ in Si, in PBEsol, 512 sites on a mesh changed the nearest Si's coupling by about 20%, and a weaker one by over a factor of two. Each PAW file was tested on a few small radicals or free ions, against all-electron X2C in PySCF in the same functional, with the coupling's operator by our own code. Each isotope below has VASP's error in a for the worst test with s-like spin, and for the worst with pure p or d spin, whose a comes from polarisation alone, where there was such a test. Those errors are percentages of the all-electron HSE06 value, and a positive one lies on the side away from zero. With p or d spin, much of r²SCAN's and PBEsol's difference from HSE06 in a is this error in the core's treatment, so b and the atoms' spins compare the functionals more fairly. The field gradients weren't tested in that way. Quadrupole couplings of B, Zn, Ga, Ge and In may be somewhat off. Searching 47 defects again, with three times the random moves, found a state that was over 0.1 eV lower at 5 of their 154 stable charges (3%), all in oxides.", "definitions": "Couplings are for H = S·A·I, with the state's whole spin S, and include the sign of the isotope's magnetic moment. The isotropic part a is the contact term. The axial part b is half of the dipolar principal value of largest size, so an axial tensor has a + 2b along its axis and a − b across it. At g = 2, 28.0 MHz splits a line by 1 mT. Vzz is the electric field gradient's principal value of largest size, and η is |Vxx − Vyy|/|Vzz|. In the methods other than HSE06, b and Vzz are from the principal values whose axes lie nearest to HSE06's. An atom's spin is the net spin, in electrons, of all the space that is nearer to it than to any other atom, so a vacancy's is shared among its neighbours. The parts by angular momentum are those within its PAW sphere, which misses much of a diffuse orbital and can take in some of a neighbour's. Places are in Å from the defect's middle. They and the axes are in the Cartesian frame of the primitive cell below. A small v is a vacancy.", "notes": ["Spin lies in the d shell of Ru. Except in high-spin d⁵ and octahedral d³, the missing orbital term can change its couplings by up to a factor of three, or even their sign.", "The quadrupole coupling of Al may be somewhat too small, through its PAW file.", "The quadrupole coupling of Ru may be somewhat off, through its PAW file."], "structure_in_HSE06": {"in_words": "One Ru lies on a 6-fold site of Al, with 6 O at 1.89 to 1.96 Å.", "atoms_as_element_x_y_z_spin": ["Ru 0.00 0.00 0.00 2.10", "O 1.65 -0.08 0.91 0.18", "O -0.89 -1.39 0.91 0.18", "O -0.76 1.47 0.91 0.18", "O 0.77 -1.27 -1.28 0.07", "O 0.71 1.30 -1.28 0.07", "O -1.48 -0.03 -1.28 0.07"]}, "spin_on_all_atoms_by_element": {"HSE06": {"Al": 0.04, "O": 0.86, "Ru": 2.1}, "DD-PBE0": {"Al": 0.04, "O": 0.8, "Ru": 2.16}, "r²SCAN": {"Al": 0.05, "O": 0.95, "Ru": 2.0}, "PBEsol": {"Al": 0.07, "O": 1.07, "Ru": 1.85}}, "isotopes": {"¹⁰¹Ru": {"I": "5/2", "γ/2π_MHz/T": -2.195, "Q_barn": 0.46, "natural_abundance_percent": 17.06, "tests_on_radicals": {"with pure d spin": {"all_electron_a_in_HSE06_MHz": 149, "VASP's_error_percent": {"HSE06": 1, "r²SCAN": 4, "PBEsol": 0}}}}, "¹⁷O": {"I": "5/2", "γ/2π_MHz/T": -5.774, "Q_barn": -0.0256, "natural_abundance_percent": 0.038, "tests_on_radicals": {"with s-like spin": {"all_electron_a_in_HSE06_MHz": -275, "VASP's_error_percent": {"HSE06": 3, "r²SCAN": 15, "PBEsol": 6}}, "with pure p spin": {"all_electron_a_in_HSE06_MHz": -58.8, "VASP's_error_percent": {"HSE06": 5, "r²SCAN": 69, "PBEsol": 19}}, "VASP's_error_in_b_in_HSE06_percent": 2}}, "²⁷Al": {"I": "5/2", "γ/2π_MHz/T": 11.103, "Q_barn": 0.1466, "natural_abundance_percent": 100.0, "tests_on_radicals": {"with s-like spin": {"all_electron_a_in_HSE06_MHz": 640, "VASP's_error_percent": {"HSE06": -1, "r²SCAN": -5, "PBEsol": 0}}, "with pure p spin": {"all_electron_a_in_HSE06_MHz": -118, "VASP's_error_percent": {"HSE06": 4, "r²SCAN": 11, "PBEsol": -4}}, "VASP's_error_in_b_in_HSE06_percent": 0}}}, "about_the_shells": "No symmetry was imposed on the runs. The approximate point group has those of the crystal's operations that keep the nearby atoms within 0.07 Å (0.2 Å in a flexible network, if its bonds match), and the main spins and their couplings within 15%, in HSE06 or on a mesh if one was run. Spins and tensors are averaged over it, since the supercell and its k-point often have less symmetry than the defect. Where they split like nuclei by more than that, the group found is too low. A shell is the nuclei of one element that lie about as far from the defect's middle and whose principal values match within about 5% of the largest, by symmetry or by chance. Its values are their mean, and its place, neighbours and axis are those of one of them. Only the defect's own atoms, those with the most spin and the most strongly coupled are given, and none that lies nearly as close to the defect's image in the next cell. The values are for one frozen structure, whose spin can be gathered on fewer atoms than ESR finds. A real centre that hops or tunnels between like distortions shows their average, and one on another of the host's sites may differ.", "approximate_point_group": "C3", "shells": [{"nucleus": "¹⁰¹Ru", "count": 1, "role": "the defect's own and the one with the most spin in HSE06", "place_Å": "0.00 0.00 0.00", "neighbours": "6 O at 1.89 to 1.96 Å", "spin_on_each_atom": {"HSE06": 2.099, "DD-PBE0": 2.161, "r²SCAN": 2.003, "PBEsol": 1.855}, "spin_in_its_sphere_in_HSE06": {"s": 0.008, "p": 0.009, "d": 2.072, "f": 0.001}, "isotropic_a_MHz": {"HSE06": 69.6, "DD-PBE0": 78.0, "r²SCAN": 66.0, "PBEsol": 45.3}, "core's_part_of_a_in_HSE06_MHz": 20.7, "axial_b_MHz": {"HSE06": -0.25, "DD-PBE0": -0.25, "r²SCAN": -0.24, "PBEsol": -0.34}, "principal_values_in_HSE06_MHz": [69.9, 69.9, 69.1], "axis_of_b_in_HSE06": "0.00 0.00 1.00", "quadrupole_coupling_eQVzz/h_MHz": {"HSE06": 4.29, "DD-PBE0": 4.23, "r²SCAN": 6.36, "PBEsol": 5.69}, "η_in_HSE06": 0.0}, {"nucleus": "¹⁷O", "count": 3, "place_Å": "-0.76 1.47 0.91", "from_the_nearest_atom_with_the_most_spin_Å": 1.89, "neighbours": "1 Ru at 1.89 Å and 3 Al at 1.91 to 2.06 Å", "spin_on_each_atom": {"HSE06": 0.182, "DD-PBE0": 0.174, "r²SCAN": 0.193, "PBEsol": 0.208}, "spin_in_its_sphere_in_HSE06": {"s": 0.003, "p": 0.139}, "isotropic_a_MHz": {"HSE06": -5.22, "DD-PBE0": -5.83, "r²SCAN": -9.12, "PBEsol": -2.48}, "core's_part_of_a_in_HSE06_MHz": 8.07, "axial_b_MHz": {"HSE06": 5.74, "DD-PBE0": 5.68, "r²SCAN": 5.57, "PBEsol": 5.68}, "principal_values_in_HSE06_MHz": [-15.2, -6.7, 6.26], "axis_of_b_in_HSE06": "-0.38 0.89 0.25", "quadrupole_coupling_eQVzz/h_MHz": {"HSE06": -3.65, "DD-PBE0": -3.81, "r²SCAN": -3.39, "PBEsol": -2.99}, "η_in_HSE06": 0.53}, {"nucleus": "¹⁷O", "count": 3, "place_Å": "-1.48 -0.03 -1.28", "from_the_nearest_atom_with_the_most_spin_Å": 1.96, "neighbours": "3 Al at 1.91 to 2.08 Å and 1 Ru at 1.96 Å", "spin_on_each_atom": {"HSE06": 0.07, "DD-PBE0": 0.065, "r²SCAN": 0.077, "PBEsol": 0.086}, "spin_in_its_sphere_in_HSE06": {"s": 0.001, "p": 0.045}, "isotropic_a_MHz": {"HSE06": -1.88, "DD-PBE0": -2.02, "r²SCAN": -3.76, "PBEsol": -1.11}, "core's_part_of_a_in_HSE06_MHz": 2.62, "axial_b_MHz": {"HSE06": 2.73, "DD-PBE0": 2.73, "r²SCAN": 2.61, "PBEsol": 2.62}, "principal_values_in_HSE06_MHz": [-7.2, 3.58, -2.01], "quadrupole_coupling_eQVzz/h_MHz": {"HSE06": -3.6, "DD-PBE0": -3.71, "r²SCAN": -3.35, "PBEsol": -3.08}, "η_in_HSE06": 0.84}, {"nucleus": "²⁷Al", "count": 3, "place_Å": "0.00 2.85 -0.42", "from_the_nearest_atom_with_the_most_spin_Å": 2.88, "neighbours": "6 O at 1.80 to 2.06 Å", "spin_on_each_atom": {"HSE06": 0.003, "DD-PBE0": 0.003, "r²SCAN": 0.004, "PBEsol": 0.005}, "spin_in_its_sphere_in_HSE06": {"s": 0.001, "p": 0.001}, "isotropic_a_MHz": {"HSE06": 4.39, "DD-PBE0": 4.19, "r²SCAN": 4.73, "PBEsol": 5.73}, "axial_b_MHz": {"HSE06": 0.98, "DD-PBE0": 0.98, "r²SCAN": 0.97, "PBEsol": 1.0}, "principal_values_in_HSE06_MHz": [6.36, 3.48, 3.34], "axis_of_b_in_HSE06": "0.00 0.99 -0.15", "quadrupole_coupling_eQVzz/h_MHz": {"HSE06": -3.51, "DD-PBE0": -3.55, "r²SCAN": -3.32, "PBEsol": -3.3}, "η_in_HSE06": 0.12}, {"nucleus": "²⁷Al", "count": 3, "place_Å": "-2.44 1.37 1.79", "from_the_nearest_atom_with_the_most_spin_Å": 3.33, "neighbours": "6 O at 1.84 to 1.96 Å", "spin_on_each_atom": {"HSE06": 0.004, "DD-PBE0": 0.004, "r²SCAN": 0.005, "PBEsol": 0.006}, "spin_in_its_sphere_in_HSE06": {"s": 0.001, "p": 0.002, "d": 0.002}, "isotropic_a_MHz": {"HSE06": 1.61, "DD-PBE0": 1.56, "r²SCAN": 1.84, "PBEsol": 2.29}, "axial_b_MHz": {"HSE06": 0.82, "DD-PBE0": 0.81, "r²SCAN": 0.83, "PBEsol": 0.86}, "principal_values_in_HSE06_MHz": [3.25, 0.88, 0.69], "axis_of_b_in_HSE06": "0.82 -0.20 -0.54", "quadrupole_coupling_eQVzz/h_MHz": {"HSE06": -2.33, "DD-PBE0": -2.37, "r²SCAN": -2.19, "PBEsol": -2.16}, "η_in_HSE06": 0.73}, {"nucleus": "²⁷Al", "count": 3, "place_Å": "0.01 2.79 2.28", "from_the_nearest_atom_with_the_most_spin_Å": 3.6, "neighbours": "6 O at 1.82 to 2.05 Å", "spin_on_each_atom": {"HSE06": 0.004, "DD-PBE0": 0.004, "r²SCAN": 0.004, "PBEsol": 0.005}, "spin_in_its_sphere_in_HSE06": {"p": 0.001, "d": 0.001}, "isotropic_a_MHz": {"HSE06": 1.04, "DD-PBE0": 0.92, "r²SCAN": 1.42, "PBEsol": 2.1}, "axial_b_MHz": {"HSE06": 0.65, "DD-PBE0": 0.64, "r²SCAN": 0.66, "PBEsol": 0.7}, "principal_values_in_HSE06_MHz": [2.35, 0.43, 0.35], "axis_of_b_in_HSE06": "0.17 0.75 0.64", "quadrupole_coupling_eQVzz/h_MHz": {"HSE06": 4.07, "DD-PBE0": 4.12, "r²SCAN": 3.85, "PBEsol": 3.83}, "η_in_HSE06": 0.05}, {"nucleus": "²⁷Al", "count": 1, "place_Å": "0.00 0.00 -2.74", "from_the_nearest_atom_with_the_most_spin_Å": 2.74, "neighbours": "6 O at 1.80 to 2.08 Å", "spin_on_each_atom": {"HSE06": 0.002, "DD-PBE0": 0.001, "r²SCAN": 0.002, "PBEsol": 0.005}, "isotropic_a_MHz": {"HSE06": 0.52, "DD-PBE0": 0.31, "r²SCAN": 1.04, "PBEsol": 1.93}, "axial_b_MHz": {"HSE06": 0.83, "DD-PBE0": 0.83, "r²SCAN": 0.81, "PBEsol": 0.83}, "principal_values_in_HSE06_MHz": [2.17, -0.31, -0.31], "axis_of_b_in_HSE06": "0.00 0.00 1.00", "quadrupole_coupling_eQVzz/h_MHz": {"HSE06": 8.7, "DD-PBE0": 8.77, "r²SCAN": 8.33, "PBEsol": 8.38}, "η_in_HSE06": 0.0}, {"nucleus": "¹⁷O", "count": 3, "place_Å": "0.91 1.38 3.06", "from_the_nearest_atom_with_the_most_spin_Å": 3.48, "neighbours": "4 Al at 1.85 to 2.00 Å", "spin_on_each_atom": {"HSE06": 0.005, "DD-PBE0": 0.004, "r²SCAN": 0.007, "PBEsol": 0.011}, "spin_in_its_sphere_in_HSE06": {"p": 0.005}, "isotropic_a_MHz": {"HSE06": -0.69, "DD-PBE0": -0.63, "r²SCAN": -0.86, "PBEsol": -0.87}, "core's_part_of_a_in_HSE06_MHz": 0.27, "axial_b_MHz": {"HSE06": -0.57, "DD-PBE0": -0.51, "r²SCAN": -0.66, "PBEsol": -0.79}, "principal_values_in_HSE06_MHz": [-1.82, -0.14, -0.1], "axis_of_b_in_HSE06": "0.24 0.29 0.93", "quadrupole_coupling_eQVzz/h_MHz": {"HSE06": 2.28, "DD-PBE0": 2.29, "r²SCAN": 2.14, "PBEsol": 2.07}, "η_in_HSE06": 0.52}], "agreement_between_methods": {"about": "Each is against HSE06. The overlap is 1 − Σ|s − s′|/Σ(|s| + |s′|) over all atoms, and is 1 where their spins are the same. The counts and the mean are over the shells above that have a principal value of 5 MHz or more in HSE06, and the mean is of the changes' sizes, in the principal value whose axis lies nearest to that of HSE06's largest.", "DD-PBE0": {"overlap_of_the_atoms'_spins": 0.98, "shells_with_the_same_sign_of_a": "4 of 4", "same_strongest_shell": true, "mean_change_in_the_largest_principal_value_percent": 5}, "r²SCAN": {"overlap_of_the_atoms'_spins": 0.97, "shells_with_the_same_sign_of_a": "4 of 4", "same_strongest_shell": true, "mean_change_in_the_largest_principal_value_percent": 15}, "PBEsol": {"overlap_of_the_atoms'_spins": 0.92, "shells_with_the_same_sign_of_a": "4 of 4", "same_strongest_shell": true, "mean_change_in_the_largest_principal_value_percent": 21}}, "host_crystal": {"space_group": "R-3c", "primitive_cell_Å": ["-4.7596 0.0000 0.0000", "2.3798 -4.1219 0.0000", "-2.3798 1.3740 4.3321"], "supercell_matrix": [[-2, -3, -1], [0, 2, -1], [3, 0, -1]], "nearest_image_Å": 12.7}, "run_times": ["a rough start in PBEsol or PBEsol+U, an HSE06 relaxation, and the couplings in HSE06 and then in the three other methods, in VASP (190 atoms): 6,501 s on 16 vCPUs (AMD EPYC)."]}